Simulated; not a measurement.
{"formula": "Cu2CoF6", "space_group": "C2/m", "property": "relaxed structure and formation energy", "method": {"name": "r²SCAN+U (U = 3 eV on Cu and 2.3 eV on Co)", "program": "dft", "known_error": "On oxides, oxysalts and halides of mono- and divalent Cu in our tests, each left out of the fit of its elements' energies, it missed measured formation enthalpies by 0.02 eV per atom on average. Its competing phases and elements may have used any of our builds. Put on one zero, their energies agreed within 0.13 meV per atom in nine of ten, but about one magnetic run in fifty ended in another state."}, "notes": ["The hull is built from a list of measured and predicted phases of these elements, in the same method. Most of those were relaxed by a learned potential and then loosely by DFT, which in a few left the potential's cell as it was.", "The energies of the metals with a U, and of O₂, F₂ and Cl₂, each have a shift that is fitted to measured formation enthalpies.", "In our tests on fluorides of Cr and Co, the method favoured the metal's higher valence by about 0.2 eV per metal atom, which bears on the energy above the hull.", "A label such as F1 counts that element's sites, in the structure's order.", "The formation energy is relative to Cu's fitted energy, Co's fitted energy and F₂'s fitted energy.", "Our list of phases has no other structure of this formula, so none was compared.", "Its gap is called direct or indirect in the zone of the magnetic cell, which is twice as large as the crystal's primitive cell and folds its bands.", "In our tests on five chlorides and bromides, the gap in r²SCAN with a U was up to 1.5 eV too narrow. We have tested no fluoride, whose gap may be several eV too narrow.", "r²SCAN+U can choose the wrong magnetic order, or give one to a crystal that really has none.", "Where Cu is beyond divalent, the gap and the moments can be false: r²SCAN with a U gave both to LaCuO₃, whose films are paramagnetic metals (Wang et al., arXiv:2504.07369, 2025)."], "caution": "Some of these results are doubtful; see the notes after them.", "structure": {"cell": {"a": 10.475, "b": 3.702, "c": 6.593, "beta": 122}, "sites": [["Cu", "4i", 0.1793, 0, 0.6262], ["Co", "2a", 0, 0, 0], ["F", "4i", -0.0041, 0, 0.6968], ["F", "4i", 0.2953, 0, 0.3846], ["F", "4i", 0.3652, 0, 0.9243]], "relaxed_in": "r²SCAN+U (U = 3 eV on Cu and 2.3 eV on Co)", "before_relaxation": {"source": "a calculated one from the Alexandria database", "space_group": "C2/m", "cell": {"a": 10.775, "b": 3.723, "c": 6.655, "beta": 122.6}, "sites": [["Cu", "4i", 0.1779, 0, 0.6293], ["Co", "2a", 0, 0, 0], ["F", "4i", 0.0008, 0, 0.6988], ["F", "4i", 0.2881, 0, 0.3872], ["F", "4i", 0.367, 0, 0.9283]]}}, "values": {"formation_energy_eV_per_atom": -1.97, "energy_above_hull_meV_per_atom": 70, "band_gap_eV": 2.71, "gap_is_direct": true, "least_direct_gap_eV": 2.71, "density_g_per_cm3": 4.6, "volume_Å3_per_atom": 12.04, "magnetic_order": "antiferromagnetic", "kind_of_order_is_decided_in_this_method": true, "net_moment_μB_per_formula_unit": 0.0, "dimensions_of_bonding": 3, "is_polar": false, "nearest_neighbours_Å": {"Cu–F": 1.88, "Co–F": 1.98}, "neighbours": {"Cu": "6 F (4 at 1.88 to 1.94 and 2 at 2.20 to 2.46 Å) [CuF₆ octahedron, uneven bonds, angles 78 to 108°]", "Co": "6 F (2 at 1.98 and 4 at 2.22 Å, the nearest two 180° apart)", "F1": "2 Cu at 1.94 and 2.20 Å and 1 Co at 1.98 Å", "F2": "3 Cu (2 at 1.88 and 1 at 2.46 Å, the nearest two 161° apart)", "F3": "1 Cu at 1.90 Å and 2 Co at 2.22 Å"}, "shortest_distances_of_other_pairs_Å": {"Cu–Cu": 3.2, "Cu–Co": 3.47, "Co–Co": 3.7}, "lowest_mixture_of_other_formulas": [{"formula": "CuF2", "space_group": "P2_1/c", "share_of_atoms": 0.667, "formation_energy_eV_per_atom": -1.878, "structure_is_from": "the Materials Project"}, {"formula": "CoF2", "space_group": "P4_2/mnm", "share_of_atoms": 0.333, "formation_energy_eV_per_atom": -2.363, "structure_is_from": "the Materials Project"}], "energy_above_that_mixture_meV_per_atom": 70}, "notes_on_the_results": {"notes": ["DFT reaches this structure both by itself and after a learned potential has taken the relaxation's first steps. No distortion of lower symmetry was looked for, except any that an order of spins or orbitals brings, so the crystal may be unstable against one.", "Through its 6 F, Cu shares edges with 3 Cu, and corners with 2 Cu (Cu–F–Cu 161°) and 4 Co. Through its 6 F, Co shares edges with 2 Co, and corners with 8 Cu.", "In its magnetic order, a distortion shifts atoms by up to 0.01 Å, which is averaged out in the structure that is given. Before that averaging, Co has 6 F (2 at 1.98, 2 at 2.20 and 2 at 2.23 Å).", "Occupations of the d shells' natural orbitals, out of 1 for each spin, with U = 2.3 eV on Co and 3 eV on Cu: Cu, majority 1.00, 0.99 × 4 and minority 1.00 × 2, 0.99 × 2, 0.22; Co, majority 1.00 × 4, 0.99 and minority 1.00 × 2, 0.09, 0.06, 0.02.", "The electrons with a U may settle in several states, and this is the lowest that a search found in this cell."]}, "run_times": {"relaxation_and_ground_state": ["The learned potential PET-OMat, first guess at the structure, which DFT may not use (9 atoms): 7 s on 4 vCPUs (Intel Xeon).", "r²SCAN+U single point, 17 runs: from 9 s (9 atoms, 96 k-points, light settings) to 30 s (9 atoms, 96 k-points, spin-polarised) on 4 vCPUs (AMD EPYC), summing to 4.7 min.", "r²SCAN+U single point, 9 runs (spin-polarised): from 9 s (18 atoms, 48 k-points, light settings) to 36 s (36 atoms, 36 k-points, light settings) on 16 vCPUs (AMD EPYC), summing to 2.7 min.", "r²SCAN+U search for the lowest filling of the orbitals, 3 runs (spin-polarised, light settings): from 19 s (18 atoms, 12 k-points) to 2.0 min (9 atoms, 30 k-points) on 4 vCPUs (AMD EPYC), summing to 4.2 min.", "r²SCAN+U relaxation, 2 runs (spin-polarised, 7 steps): 14 s (9 atoms, 96 k-points) and 20 s (18 atoms, 45 k-points) on 16 vCPUs (AMD EPYC).", "r²SCAN+U relaxation (9 atoms, 60 k-points, spin-polarised, 5 steps): 18 s on 4 vCPUs (AMD EPYC).", "r²SCAN+U single point (9 atoms, 96 k-points, spin-polarised): 38 s on 4 vCPUs (AMD EPYC).", "r²SCAN+U single point with band energies, 2 runs (18 atoms, 200 k-points, spin-polarised): 26 s (bands at 68 k-points) and 44 s (bands at 191 k-points) on 16 vCPUs (AMD EPYC).", "Together these used 1.9 vCPU-hours."]}}